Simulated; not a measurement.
{"conductor": "NiAl (CsCl type)", "space_group": "Pm-3m (221)", "shape": "a free-standing (110) film", "atoms_in_the_bare_cut's_repeat": "Al25Ni25", "nominal_thickness_nm_at_r²SCAN's_lattice": 5.06, "series": ["The (110) films of NiAl (CsCl type)"], "about": "The ballistic conductance counts the channels that are open along the current, with the atoms at rest. It's the most that this perfect periodic structure could pass, with ideal contacts, and isn't a resistivity: a real line conducts far less once it's longer than a mean free path, and roughness can scatter its surface's states most.", "method": "Plane-wave PAW DFT in VASP, in r²SCAN, PBEsol and RPBE, at 450 eV, with the datasets Al and Ni, about 15 Å of vacuum and no dipole correction. The structure is r²SCAN's, and in PBEsol and RPBE it's scaled evenly to that method's own bulk volume, without being relaxed again. The self-consistent run, which gives the work function, has a Gaussian smearing of 0.06 eV, and k-points that span 60 Å or more. In its fixed potential we took the bands and their slopes at 192 k-points in r²SCAN. Our own script then continued each level linearly across its cell of that mesh, found the chemical potential at 300 K, and averaged the number of open channels over the electrons' energies. The bulk's values are calculated likewise, along the same direction. The nominal thickness is that of a layer that holds the conductor's atoms at the bulk's mean volume for an atom. The excess energy is at 0 K, over as much of the bulk crystal as its atoms make. 1 fΩ m² is 10⁻¹⁵ Ω m², and one quantum is 77.5 µS.", "structure_found_by": "It's a flat cut through the crystal. It keeps r²SCAN's bulk lattice along its plane, in the shortest repeat. PBEsol relaxed all its atoms, both as cut and from a shaken start with no symmetry. The shaken one ended no lower, to within 13 meV, so r²SCAN then relaxed the other. Longer repeats and other packings weren't searched, so it needn't be the lowest form, and a real film might reconstruct or break up. r²SCAN's relaxation has 0.1 eV of smearing, and k-points that span 40 Å or more. With those it also tried a start with parallel moments and one with mixed signs. No moment of 0.1 μB stayed that lowers the cell by 3 meV, so the final runs start with no spin.", "tests": "Our sums gave free electrons' exact conductance within 1% in one, two and three dimensions, but they can miscount at a node or a small gap, usually upwards, unless the mesh there is very fine. Several metals' bulk conductances are within about 1% of those that a second code, our DFT code, gave by another method, and CoSi's and CuAl2's within 3%. A finer mesh moved most tested bulks' by at most about 1%. In seven films, of Cu, Ru, Mo, NiAl, MoP, CoSi and NbAs, a cutoff of 600 eV, 5 Å more vacuum, denser k-points or a finer mesh for the bands moved r²SCAN's conductance by at most 1.1%, its excess energy by 0.4% and its work function by 0.03 eV (0.7%). ", "lab_check": "The conductance hasn't been checked against measurements. The work functions missed our check, on 24 clean faces of ten elements, in films of 1.5 nm or more, against Derry, Kern and Worth's recommended values (as arXiv:1902.07811 quotes them). On average r²SCAN's were 0.28 eV (5.9%) off, PBEsol's 0.20 eV (4.2%) and RPBE's 0.41 eV (8.7%), mostly too low, where our mark was 5%. Their changes between faces were 38 to 43% off, against a mark of 35%, though about 89% had the right sign.", "results": {"r²SCAN": {"ballistic_conductance_along": {"[001]": {"in_quanta_of_2e2_over_h_per_nm_of_width": 59.2, "per_area_of_the_cross_section_per_fOhm_m2": 0.906, "the_bulk's_per_fOhm_m2": 0.988, "over_the_bulk's": 0.917, "quanta_with_the_chemical_potential_shifted_by_eV": {"-0.2": 61.4, "-0.1": 60.2, "+0.1": 58.4, "+0.2": 55.9}, "conductivity_over_the_bulk's_if_all_states_had_one_lifetime": 0.809}, "[1-10]": {"in_quanta_of_2e2_over_h_per_nm_of_width": 57.7, "per_area_of_the_cross_section_per_fOhm_m2": 0.883, "the_bulk's_per_fOhm_m2": 1.03, "over_the_bulk's": 0.859, "quanta_with_the_chemical_potential_shifted_by_eV": {"-0.2": 55.4, "-0.1": 56.8, "+0.1": 57.6, "+0.2": 56.6}, "conductivity_over_the_bulk's_if_all_states_had_one_lifetime": 0.772}}, "density_of_states_at_the_chemical_potential_per_eV_and_atom_of_the_conductor": 0.402, "the_bulk's_density_of_states": 0.391, "work_function_eV": 4.87, "excess_energy_eV_per_atom": 0.052, "excess_energy_per_nominal_surface_J_m2": 1.78}, "PBEsol": {"lengths_scaled_by": 1.0003, "ballistic_conductance_along": {"[001]": {"in_quanta_of_2e2_over_h_per_nm_of_width": 60.2, "per_area_of_the_cross_section_per_fOhm_m2": 0.921, "the_bulk's_per_fOhm_m2": 0.995, "over_the_bulk's": 0.926, "quanta_with_the_chemical_potential_shifted_by_eV": {"-0.2": 62.0, "-0.1": 61.5, "+0.1": 59.3, "+0.2": 56.9}, "conductivity_over_the_bulk's_if_all_states_had_one_lifetime": 0.82}, "[1-10]": {"in_quanta_of_2e2_over_h_per_nm_of_width": 58.9, "per_area_of_the_cross_section_per_fOhm_m2": 0.901, "the_bulk's_per_fOhm_m2": 1.03, "over_the_bulk's": 0.874, "quanta_with_the_chemical_potential_shifted_by_eV": {"-0.2": 57.2, "-0.1": 58.3, "+0.1": 59.0, "+0.2": 58.1}, "conductivity_over_the_bulk's_if_all_states_had_one_lifetime": 0.794}}, "density_of_states_at_the_chemical_potential_per_eV_and_atom_of_the_conductor": 0.411, "the_bulk's_density_of_states": 0.401, "work_function_eV": 4.85, "excess_energy_eV_per_atom": 0.052, "excess_energy_per_nominal_surface_J_m2": 1.81}, "RPBE": {"lengths_scaled_by": 1.0186, "ballistic_conductance_along": {"[001]": {"in_quanta_of_2e2_over_h_per_nm_of_width": 58.6, "per_area_of_the_cross_section_per_fOhm_m2": 0.881, "the_bulk's_per_fOhm_m2": 0.966, "over_the_bulk's": 0.912, "quanta_with_the_chemical_potential_shifted_by_eV": {"-0.2": 60.9, "-0.1": 60.5, "+0.1": 57.7, "+0.2": 56.0}, "conductivity_over_the_bulk's_if_all_states_had_one_lifetime": 0.807}, "[1-10]": {"in_quanta_of_2e2_over_h_per_nm_of_width": 57.0, "per_area_of_the_cross_section_per_fOhm_m2": 0.857, "the_bulk's_per_fOhm_m2": 0.997, "over_the_bulk's": 0.86, "quanta_with_the_chemical_potential_shifted_by_eV": {"-0.2": 55.9, "-0.1": 56.9, "+0.1": 58.0, "+0.2": 58.1}, "conductivity_over_the_bulk's_if_all_states_had_one_lifetime": 0.784}}, "density_of_states_at_the_chemical_potential_per_eV_and_atom_of_the_conductor": 0.437, "the_bulk's_density_of_states": 0.425, "work_function_eV": 4.65, "excess_energy_eV_per_atom": 0.043, "excess_energy_per_nominal_surface_J_m2": 1.44}}, "agreement_on_the_conductance_per_area": {"[001]": {"range_across_methods_as_percent_of_their_mean": 4, "it_is": "below the bulk's in every method"}, "[1-10]": {"range_across_methods_as_percent_of_their_mean": 5, "it_is": "below the bulk's in every method"}}, "inside_the_film": {"about": "In r²SCAN. The shares of the conductance along [001] weigh each state by its projections on the atoms' spheres, which favour d orbitals.", "layers": 25, "spacings_of_the_top_layers_in_the_bulk_and_here_A": [[2.023, 2.015], [2.023, 2.014], [2.023, 2.03]], "percent_of_the_conductance_by_layer_from_the_top": [["AlNi", 4.9], ["AlNi", 4.1], ["AlNi", 4.1], ["AlNi", 3.9], ["AlNi", 3.7], ["AlNi", 3.9], ["AlNi", 3.9], ["AlNi", 3.9], ["AlNi", 3.9], ["AlNi", 3.9], ["AlNi", 3.9], ["AlNi", 3.9], ["AlNi", 3.9], ["AlNi", 3.9], ["AlNi", 3.9], ["AlNi", 3.9], ["AlNi", 3.9], ["AlNi", 3.9], ["AlNi", 3.9], ["AlNi", 3.9], ["AlNi", 3.7], ["AlNi", 3.9], ["AlNi", 4.1], ["AlNi", 4.1], ["AlNi", 4.9]], "surface_states": {"about": "States with over three quarters of their weight within 5 Å of the outermost atoms. We haven't tested which of them are topological.", "percent_of_the_conductance": 3, "percent_of_the_atoms_that_lie_there": 24}}, "structure_in_r²SCAN": {"repeat_A": [[2.8616, 0.0, 0.0], [0.0, 4.0469, 0.0]], "currents'_directions": {"[001]": [1.0, 0.0, 0.0], "[1-10]": [0.0, 1.0, 0.0]}, "atoms_A": [["Al", 1.431, 2.023, 7.44], ["Ni", 0.0, 0.0, 7.614], ["Al", 1.431, 0.0, 9.528], ["Ni", 0.0, 2.023, 9.555], ["Al", 1.431, 2.023, 11.564], ["Ni", 0.0, 0.0, 11.547], ["Al", 1.431, 0.0, 13.585], ["Ni", 0.0, 2.023, 13.587], ["Al", 1.431, 2.023, 15.609], ["Ni", 0.0, 0.0, 15.614], ["Al", 1.431, 0.0, 17.636], ["Ni", 0.0, 2.023, 17.633], ["Al", 1.431, 2.023, 19.658], ["Ni", 0.0, 0.0, 19.659], ["Al", 1.431, 0.0, 21.682], ["Ni", 0.0, 2.023, 21.683], ["Al", 1.431, 2.023, 23.707], ["Ni", 0.0, 0.0, 23.704], ["Al", 1.431, 0.0, 25.729], ["Ni", 0.0, 2.023, 25.73], ["Al", 1.431, 2.023, 27.753], ["Ni", 0.0, 0.0, 27.753], ["Al", 1.431, 0.0, 29.777], ["Ni", 0.0, 2.023, 29.776], ["Al", 1.431, 2.023, 31.8], ["Ni", 0.0, 0.0, 31.8], ["Al", 1.431, 0.0, 33.823], ["Ni", 0.0, 2.023, 33.824], ["Al", 1.431, 2.023, 35.847], ["Ni", 0.0, 0.0, 35.847], ["Al", 1.431, 0.0, 37.871], ["Ni", 0.0, 2.023, 37.87], ["Al", 1.431, 2.023, 39.893], ["Ni", 0.0, 0.0, 39.896], ["Al", 1.431, 0.0, 41.918], ["Ni", 0.0, 2.023, 41.917], ["Al", 1.431, 2.023, 43.942], ["Ni", 0.0, 0.0, 43.941], ["Al", 1.431, 0.0, 45.964], ["Ni", 0.0, 2.023, 45.967], ["Al", 1.431, 2.023, 47.991], ["Ni", 0.0, 0.0, 47.986], ["Al", 1.431, 0.0, 50.015], ["Ni", 0.0, 2.023, 50.013], ["Al", 1.431, 2.023, 52.036], ["Ni", 0.0, 0.0, 52.053], ["Al", 1.431, 0.0, 54.072], ["Ni", 0.0, 2.023, 54.045], ["Al", 1.431, 2.023, 56.16], ["Ni", 0.0, 0.0, 55.986]]}, "run_times": ["r²SCAN relaxation of a bulk crystal, in VASP, 2 runs (2 atoms): 11 to 27 s each on 16 vCPUs (AMD EPYC).", "r²SCAN bands of a bulk crystal, in VASP (2 atoms): 209 s on 16 vCPUs (AMD EPYC).", "PBEsol relaxation of a bulk crystal, in VASP, 2 runs (2 atoms): 7 to 8 s each on 16 vCPUs (AMD EPYC).", "PBEsol bands of a bulk crystal, in VASP (2 atoms): 84 s on 16 vCPUs (AMD EPYC).", "RPBE relaxation of a bulk crystal, in VASP, 2 runs (2 atoms): 8 to 10 s each on 16 vCPUs (AMD EPYC).", "RPBE bands of a bulk crystal, in VASP (2 atoms): 85 s on 16 vCPUs (AMD EPYC).", "PBEsol relaxation of a film, in VASP, 2 runs (50 atoms): 1,399 to 3,128 s each on 32 vCPUs (AMD EPYC).", "r²SCAN relaxation of a film, in VASP (50 atoms): 3,891 s on 32 vCPUs (AMD EPYC).", "r²SCAN single point of a film, in VASP, 2 runs (50 atoms): 16,526 to 18,467 s each on 32 vCPUs (AMD EPYC, Intel Xeon).", "single point or bands in VASP, with no result as it stopped with an error: 34,603 s on 32 vCPUs (Intel Xeon).", "r²SCAN bands of a film, in VASP (50 atoms): 16,745 s on 32 vCPUs (Intel Xeon).", "r²SCAN single point of a bulk crystal, in VASP (2 atoms): 75 s on 16 vCPUs (AMD EPYC).", "PBEsol bands of a film, in VASP (50 atoms): 4,344 s on 32 vCPUs (AMD EPYC).", "PBEsol single point of a bulk crystal, in VASP (2 atoms): 38 s on 16 vCPUs (AMD EPYC).", "RPBE bands of a film, in VASP (50 atoms): 4,225 s on 32 vCPUs (AMD EPYC).", "RPBE single point of a bulk crystal, in VASP (2 atoms): 42 s on 16 vCPUs (AMD EPYC)."]}